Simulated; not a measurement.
{"formula": "LaMgInSn", "space_group": "Pmmm", "property": "relaxed structure and formation energy", "method": {"name": "r²SCAN", "program": "dft", "known_error": "On alloys and other crystals with few anions or none in our tests, it missed measured formation enthalpies by 0.05 eV per atom and volumes by 1.5% on average. Its competing phases and elements may have used any of our builds. Put on one zero, their energies agreed within 0.13 meV per atom in nine of ten, but about one magnetic run in fifty ended in another state."}, "notes": ["A learned potential took the relaxation's first steps, and DFT finished it. No distortion of lower symmetry was looked for, except any that an order of spins or orbitals brings, so the crystal may be unstable against one.", "The values with spin–orbit coupling rest on a further run, with no atom moved. All the others leave it out.", "The hull is built from a list of measured and predicted phases of these elements, in the same method. Most of those were relaxed by a learned potential and then loosely by DFT, which in a few left the potential's cell as it was.", "The states at the Fermi level are averaged over about 0.1 eV.", "Our list of phases has no other structure of this formula, so none was compared.", "r²SCAN puts grey tin, the reference for Sn, about 0.1 eV per atom too far below white tin, the metal (against the real difference in Mehl et al., arXiv:2010.07168). So a metal's formation energy can be about 0.1 eV too high for each Sn atom, as our fit to measured intermetallics also finds, with a wide scatter. That changes its energy above the hull only where elemental Sn is a competing phase."], "structure": {"cell": {"a": 4.609, "b": 4.758, "c": 4.899}, "sites": [["La", "1a", 0, 0, 0], ["Mg", "1g", 0, 0.5, 0.5], ["In", "1d", 0.5, 0, 0.5], ["Sn", "1f", 0.5, 0.5, 0]], "relaxed_in": "r²SCAN", "before_relaxation": {"source": "a calculated one from the Alexandria database", "space_group": "Pmmm", "cell": {"a": 4.614, "b": 4.777, "c": 4.896}, "sites": [["La", "1a", 0, 0, 0], ["Mg", "1g", 0, 0.5, 0.5], ["In", "1d", 0.5, 0, 0.5], ["Sn", "1f", 0.5, 0.5, 0]]}}, "values": {"formation_energy_eV_per_atom": -0.554, "energy_above_hull_meV_per_atom": 81, "cohesive_energy_eV_per_atom": 3.38, "band_gap_eV": 0.0, "states_at_fermi_level_per_eV_per_atom": 0.44, "unenhanced_sommerfeld_coefficient_mJ_per_K2_per_mol_of_atoms": 1.03, "density_g_per_cm3": 6.13, "volume_Å3_per_atom": 26.86, "magnetic_order": "none", "formation_energy_with_spin_orbit_eV_per_atom": -0.557, "band_gap_with_spin_orbit_eV": 0.0, "states_at_fermi_level_with_spin_orbit_per_eV_per_atom": 0.43, "dimensions_of_bonding": 3, "is_polar": false, "nearest_neighbours_Å": {"La–Sn": 3.31, "Mg–In": 3.31}, "neighbours": {"La": "4 Sn at 3.31 Å, 4 In at 3.36 Å and 4 Mg at 3.41 Å", "Mg": "4 In at 3.31 Å, 4 Sn at 3.36 Å and 4 La at 3.41 Å [cuboctahedron]", "In": "4 Mg at 3.31 Å, 4 La at 3.36 Å and 4 Sn at 3.41 Å [cuboctahedron]", "Sn": "4 La at 3.31 Å, 4 Mg at 3.36 Å and 4 In at 3.41 Å [cuboctahedron]"}, "lowest_mixture_of_other_formulas": [{"formula": "La4Mg7Sn6", "space_group": "C2/m", "share_of_atoms": 0.354, "formation_energy_eV_per_atom": -0.622, "structure_is_by_analogy": true}, {"formula": "LaIn3", "space_group": "P6_3/mmc", "share_of_atoms": 0.333, "formation_energy_eV_per_atom": -0.598, "structure_is_by_analogy": true}, {"formula": "La4Mg5Sn6", "space_group": "Cmc2_1", "share_of_atoms": 0.312, "formation_energy_eV_per_atom": -0.69, "structure_is_from": "Alexandria"}], "energy_above_that_mixture_meV_per_atom": 81}, "notes_on_the_results": {"notes": ["The formation energy is relative to double hcp La, hcp Mg, tetragonal In and grey Sn.", "No lower state came from starting with parallel or opposed spins."]}, "run_times": {"relaxation_and_ground_state": ["The learned potential PET-MAD, first guess at the structure, which DFT may not use (4 atoms): 12 s on 4 vCPUs (AMD EPYC).", "r²SCAN single point, 9 runs: from 5 s (4 atoms, 300 k-points, light settings) to 23 s (8 atoms, 144 k-points, spin-polarised, light settings) on 4 vCPUs, summing to 1.9 min.", "r²SCAN relaxation (4 atoms, 360 k-points, 4 steps): 15 s on 4 vCPUs (AMD EPYC).", "r²SCAN relaxation (4 atoms, 1,980 k-points, 5 steps): 12 s on 16 vCPUs (AMD EPYC).", "r²SCAN single point with band energies (4 atoms, 384 k-points, bands at 354 k-points): 18 s on 4 vCPUs (AMD EPYC).", "r²SCAN single point with density of states (4 atoms, 1,458 k-points): 25 s on 4 vCPUs (AMD EPYC).", "r²SCAN+SOC single point with density of states (4 atoms, 1,458 k-points): 24 s on 16 vCPUs (AMD EPYC).", "Together these used 22 vCPU-minutes."]}}